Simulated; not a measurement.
{"formula": "ZnGeP2", "space_group": "I-42d", "property": "the optical frequencies, with the atoms that move in each", "method": {"name": "lattice dynamics at Γ, starting from the crystal as relaxed in optB86b-vdW", "program": "VASP 6.6.1", "run_in": "optB86b-vdW", "as_run": ["VASP calculated the vibrations at Γ from displacements in optB86b-vdW, for the relaxed crystal."], "in_general": "The harmonic frequencies at the zone centre of the primitive cell are calculated in the ground state's own method and magnetic order, for a metal or an insulator. They leave out the longitudinal shift, anharmonicity and the rest of the zone, so they can't show that a crystal is stable. Against 15 or more crystals' measurements, r²SCAN's and HSE06's highest frequency was typically 2 or 3% off, more if soft. Our DFT code gives the force constants, or VASP the forces on displaced atoms, from which our own scripts take them. The scripts impose the crystal's symmetry and the acoustic sum rule, and find the modes."}, "notes": ["VASP calculated the vibrations at Γ from displacements in optB86b-vdW, for the relaxed crystal."], "structure": {"cell": {"a": 5.466, "c": 10.772}, "sites": [["Zn", "4a", 0, 0, 0], ["Ge", "4b", 0, 0, 0.5], ["P", "8d", 0.2527, 0.25, 0.125]], "relaxed_in": "optB86b-vdW", "starting_structure": "a measured one from the Crystallography Open Database"}, "values": {"lowest_optical_vibration_at_Γ_in_cm⁻¹": 91, "highest_vibration_at_Γ_without_the_longitudinal_shift_in_cm⁻¹": 381}, "notes_on_the_results": {"notes": ["Optical vibrations at Γ in cm⁻¹, each with the element that has the largest share of its kinetic energy: 91 (×2, 60% Zn), 115 (48% Zn), 118 (64% Zn), 135 (×2, 53% Ge), 198 (×2, 54% Zn), 237 (65% Ge), 312 (100% P), 315 (100% P), 323 (×2, 80% P), 333 (74% P), 349 (100% P), 353 (×2, 73% P), 364 (×2, 73% P), 373 (85% P), 381 (82% P). In a polar crystal these are the transverse frequencies.", "Each element's frequency in cm⁻¹, if one of its atoms moved in every primitive cell, all in step, with the other atoms held, as a root mean square over sites and directions: Zn 172, Ge 215 and P 316. The root mean square of all the frequencies at Γ, with the three acoustic ones as zero, is 262 cm⁻¹."]}, "run_times": {"this_calculation": ["VASP, optB86b-vdW forces in one displaced cell for Γ phonons, 7 runs (8 atoms, 147 k-points): 70 s to 2.2 min each on 16 vCPUs (AMD EPYC), summing to 12 min."]}}